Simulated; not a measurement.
{"formula": "LiUO2(PO4)", "space_group": "P-1", "property": "electric field gradients and quadrupole couplings", "method": {"name": "r²SCAN", "program": "dft", "known_error": "In our tests on 74 crystals, 83 quadrupole couplings of various elements lay typically 10% from the measured ones, and within 25% four times in five, though small ones can be far off."}, "notes": ["The gradients are for atoms at rest. Vzz is the tensor's principal value of largest size. A coupling is the size of eQVzz/h, for the isotope's tabulated quadrupole moment Q (Stone, IAEA, INDC(NDS)-0833, 2021). A site's number counts its element's sites in the structure's order. The gradients are calculated with harder PAW data than usual, which can change the gradients at elements other than U by about a tenth.", "Spin–orbit coupling is left out, which can move the gradients at and beside U. In our tests it moved some heavy elements' by next to nothing, and Bi's in Bi₂Se₃ by over half.", "The remaining notes are on the crystal's structure and ground state.", "A crystal with this formula and space group has been made, but this one began from another, predicted structure, and needn't have the same arrangement of atoms.", "Where empty 5f levels set the gap, that in r²SCAN can be far narrower than a hybrid functional's, and we haven't tested it against measurement.", "With spin–orbit coupling a gap in r²SCAN is usually too narrow, so it needn't be nearer the real one than the gap without."], "values": {"sites": {"Li": {"Vzz_1e21_V_per_m2": 0.104, "asymmetry": 0.38, "isotope": "7Li", "quadrupole_coupling_size_MHz": 0.101, "highest_NQR_line_MHz": 0.052}, "U1": {"Vzz_1e21_V_per_m2": 87.0, "asymmetry": 0.65, "Vzz_axis": "towards a neighbouring O"}, "U2": {"Vzz_1e21_V_per_m2": 94.5, "asymmetry": 0.2, "Vzz_axis": "towards a neighbouring O"}, "P": {"Vzz_1e21_V_per_m2": 0.85, "asymmetry": 0.33}, "O1": {"Vzz_1e21_V_per_m2": 1.54, "asymmetry": 0.3, "isotope": "17O", "quadrupole_coupling_size_MHz": 0.951, "highest_NQR_line_MHz": 0.28}, "O2": {"Vzz_1e21_V_per_m2": 1.32, "asymmetry": 0.32, "isotope": "17O", "quadrupole_coupling_size_MHz": 0.817, "highest_NQR_line_MHz": 0.24}, "O3": {"Vzz_1e21_V_per_m2": 8.8, "asymmetry": 0.51, "isotope": "17O", "quadrupole_coupling_size_MHz": 5.45, "highest_NQR_line_MHz": 1.56}, "O4": {"Vzz_1e21_V_per_m2": 8.8, "asymmetry": 0.37, "isotope": "17O", "quadrupole_coupling_size_MHz": 5.45, "highest_NQR_line_MHz": 1.59}, "O5": {"Vzz_1e21_V_per_m2": 8.36, "asymmetry": 0.19, "isotope": "17O", "quadrupole_coupling_size_MHz": 5.18, "highest_NQR_line_MHz": 1.54}, "O6": {"Vzz_1e21_V_per_m2": 9.07, "asymmetry": 0.3, "isotope": "17O", "quadrupole_coupling_size_MHz": 5.62, "highest_NQR_line_MHz": 1.66}}}, "structure": {"cell": {"a": 5.331, "b": 5.445, "c": 9.39, "alpha": 78.51, "beta": 86.09, "gamma": 83.22}, "sites": [["Li", "2i", 0.002, 0.6242, 0.7443], ["U", "1a", 0, 0, 0], ["U", "1h", 0.5, 0.5, 0.5], ["P", "2i", 0.4852, 0.1133, 0.2371], ["O", "2i", -0.0118, 0.2955, 0.8733], ["O", "2i", 0.1885, 0.6206, 0.5576], ["O", "2i", 0.2581, 0.8087, 0.8319], ["O", "2i", 0.3016, 0.1255, 0.1153], ["O", "2i", 0.3578, 0.3003, 0.3307], ["O", "2i", 0.4766, 0.1528, 0.6725]], "relaxed_in": "r²SCAN", "starting_structure": "a guess, made by putting other elements into another crystal's structure, and relaxing or resizing it with learned potentials"}, "ground_state": {"method": "r²SCAN", "program": "dft", "energy_above_hull_meV_per_atom": 0, "magnetic_order": "none"}, "run_times": {"this_property": ["r²SCAN single point with electric field gradients (18 atoms, 160 k-points, 800 eV cutoff): 46 s on 16 vCPUs (Intel Xeon)."]}}